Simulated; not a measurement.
{"formula": "BiIn2S4", "space_group": "Imma", "property": "surface energy and work function", "of": {"face": "(1 0 1)", "termination": "half a plane of In, with In at 0.87 Å and 4 S at 1.62 Å beneath it as cut"}, "method": {"name": "r²SCAN+rVV10 on a slab", "program": "dft", "known_error": "In our r²SCAN tests, work functions were 0.2 eV too low on average and up to 0.7 (37 faces of 16 crystals), and five elements' mean surface energies within 21% of measurement; compounds' are untested."}, "notes": ["The surface stress is rough: in our test on one face of a metal, it went from 0.8 to 1.9 N/m with the mesh and the thickness.", "The cut leaves half of one plane on each side, and a face that ends in a whole plane can have very different values.", "The cut breaks 9.0 In–S (2.56 to 2.70 Å) bonds per nm², for the two new faces together.", "The slab is bare and stoichiometric. A learned potential (PET-OMat) chose its cut and starting positions, from which r²SCAN+rVV10 relaxed it, with its middle held. A reconstruction may have been missed, and no other thickness was tried.", "The values leave out spin–orbit coupling.", "The remaining notes are on the crystal's structure and ground state.", "Another structure of this formula, one built by analogy with a form of BiGa₂S₄, in space group P4/nnc, lies 79 meV per atom below the crystal."], "caution": "Some of these results are doubtful; see the notes after them.", "values": {"surface_energy_J_per_m2": 0.28, "work_function_eV": 5.41, "tensile_surface_stress_averaged_over_directions_N_per_m": 1.5, "outer_atoms_move_out_from_slab_middle_A": {"In": 0.25}}, "structure": {"cell": {"a": 7.875, "b": 8.095, "c": 11.25}, "sites": [["Bi", "4a", 0, 0, 0], ["In", "4c", 0.25, 0.25, 0.25], ["In", "4e", 0, 0.25, 0.6342], ["S", "8h", 0, 0.024, 0.2501], ["S", "8i", 0.2487, 0.25, 0.0102]], "relaxed_in": "r²SCAN+rVV10", "starting_structure": "a calculated one from the Alexandria database", "slab": {"atoms": 56, "thickness_A": 12.9, "surface_cell": {"a": 7.97, "b": 13.95, "gamma": 91.0}}}, "ground_state": {"method": "r²SCAN+rVV10", "program": "dft", "energy_above_hull_meV_per_atom": 120, "magnetic_order": "none"}, "notes_on_the_results": {"notes": ["The slab has a gap of 0.15 eV, at whose middle the Fermi level is taken.", "The atoms of so soft a crystal can stay where the learned potential left them, with forces under the limit, so the outer atoms' moves are unsure.", "Another cut of this face gives 0.27 J/m², as the mean of its two sides.", "The remaining notes are on the crystal's structure and ground state.", "Spin–orbit coupling takes the ground state's density of states at the Fermi level from 0.25 to 0.30 per eV per atom."]}, "run_times": {"this_property": ["The learned potential PET-OMat, first guess at the structure, which DFT may not use (14 atoms): 8 s on 4 vCPUs (Intel Xeon).", "The learned potential PET-OMat, screening and relaxations of candidate slabs, 3 runs (at most 112 atoms): from 71 s (1 face) to 13 min (12 faces) on 16 vCPUs, summing to 16 min.", "r²SCAN+rVV10 relaxation in a fixed cell, 2 runs (cell with vacuum, 6 steps): 5 s (28 atoms, 25 k-points) and 6 s (56 atoms, 15 k-points) on one H100 GPU.", "r²SCAN+rVV10 single point, 2 runs: 93 s (14 atoms, 490 k-points) and 15 min (28 atoms, 49 k-points, cell with vacuum) on 4 vCPUs.", "r²SCAN+rVV10 single point, 2 runs: 12 s (14 atoms, 539 k-points) and 52 s (28 atoms, 308 k-points) on 16 vCPUs (AMD EPYC).", "r²SCAN+rVV10 single point, 2 runs: 5 s (56 atoms, 28 k-points, cell with vacuum) and 6 s (28 atoms, 336 k-points) on one H100 GPU.", "r²SCAN+rVV10 single point with band energies, 2 runs (56 atoms, 28 k-points, bands at 17 k-points, cell with vacuum): 3.6 min each on 16 vCPUs (Intel Xeon).", "r²SCAN+rVV10 relaxation in a fixed cell, 5 runs (cell with vacuum): from 63 s (28 atoms, 25 k-points, 7 steps) to 5.1 min (56 atoms, 15 k-points, 12 steps) on 16 vCPUs (Intel Xeon), summing to 16 min.", "r²SCAN+rVV10 single point, 7 runs: from 40 s (14 atoms, 588 k-points) to 4.0 min (56 atoms, 28 k-points, cell with vacuum) on 16 vCPUs (Intel Xeon), summing to 12 min.", "Together these used 15 vCPU-hours and 22 s of an H100.", "These runs were for 7 cuts of its faces together."]}}